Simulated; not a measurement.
{"formula": "NaTlCa2Cl6", "space_group": "R3", "property": "orbital make-up of the electronic states", "method": {"name": "r²SCAN+rVV10, with Löwdin's projections of the states", "program": "our DFT code", "known_error": "In our tests on 61 crystals, our DFT code and VASP agreed within 0.05 eV on a centre and 1 point on a share nine times in ten, but another choice of orbitals often changes a share by 10 to 60% of itself, and typically moves a centre by 0.1 eV, or by 0.3 for an early metal's d and 0.7 for a metal's p."}, "notes": ["Our DFT code projects the states on free atoms' orbitals, made orthogonal by Löwdin's method, and our own script averages over energy, so counts and shares are approximate.", "A shell's centre is the mean energy of the middle 80% of its filled states, over all its element's atoms, and its marks are the means around their 10% and 90% points. Its count includes its share of the bonds, so a formally empty shell has one too.", "Energies are from the valence-band top, and states are counted down to −17 eV. A shell may have gaps between its marks, so its centre is a mean and needn't be a level. Weight in a distant band can pull a mark far out, and the centre too.", "The shares of the highest filled and the lowest empty state are means over any states that are degenerate with them. Those within 0.3 eV can differ, since a flatter band nearby can outweigh that state.", "The rest of the states lies in shells that aren't named, such as most elements' outer s, or in no orbital, as between the atoms. Most metals' empty p shells aren't projected on, so their neighbours' counts and shares take in part of that weight.", "The empty d shell of Ca is projected on for the shares, and not for the counts.", "The d shell of Ca is wide enough to take in part of the neighbours' states, so its weight in the filled states can be too high.", "These states are calculated without spin–orbit coupling, which would split Tl 6p.", "The remaining notes are on the crystal's structure and ground state.", "Without spin–orbit coupling, the gap in r²SCAN+rVV10 of a halide of Tl or Pb is typically about 10% too narrow.", "With spin–orbit coupling a gap in r²SCAN+rVV10 is usually too narrow, so it needn't be nearer the real one than the gap without."], "structure": {"cell": {"a": 7.218, "c": 18.503}, "sites": [["Na", "3a", 0, 0, 0], ["Tl", "3a", 0, 0, 0.475], ["Ca", "3a", 0, 0, 0.2053], ["Ca", "3a", 0, 0, 0.6964], ["Cl", "9b", 0.0379, 0.3442, 0.2775], ["Cl", "9b", 0.0927, 0.7437, 0.7755]], "relaxed_in": "r²SCAN+rVV10", "starting_structure": "a calculated one from the Alexandria database"}, "values": {"filled_shells": {"Tl 6s": {"electrons_per_atom": 2.0, "centre_eV": -2.78, "lower_mark_eV": -4.0, "upper_mark_eV": -0.1}, "Tl 6p": {"electrons_per_atom": 0.7, "centre_eV": null, "lower_mark_eV": null, "upper_mark_eV": -1.3}, "Cl 3p": {"electrons_per_atom": 5.7, "centre_eV": -1.72, "lower_mark_eV": -2.7, "upper_mark_eV": -0.9}}, "shares_within_0.3_eV_of_the_valence_band_top_percent": {"Cl 3p": 67, "Tl 6s": 30, "Ca 3d": 2, "the rest": 1}, "shares_within_0.3_eV_of_the_conduction_band_bottom_percent": {"Tl 6p": 74, "Cl 3p": 6, "Ca 3d": 6, "the rest": 14}, "shares_of_the_highest_filled_state_percent": {"Cl 3p": 69, "Tl 6s": 29, "Ca 3d": 1, "the rest": 1}, "shares_of_the_lowest_empty_state_percent": {"Tl 6p": 74, "Ca 3d": 5, "Cl 3p": 4, "the rest": 16}}, "ground_state": {"method": "r²SCAN+rVV10", "program": "our DFT code", "energy_above_hull_meV_per_atom": 33, "magnetic_order": "none"}, "notes_on_the_results": {"notes": ["Part of Tl 6p lies far down, among the s bands, which pull its lower mark down to −13.9 eV, and can pull its centre too, which comes out at −4.17 eV, so neither is given as a value."]}, "run_times": {"this_property": ["Our DFT code, r²SCAN+rVV10 single point with density of states, 2 runs (10 atoms, 5×5×5 k-mesh, 10×10×10 k-mesh for the density of states): 43 to 51 s each on 16 vCPUs (Intel Xeon).", "Of these, the runs added for the analysis of the shells (methods run: r²SCAN+rVV10) used 14 vCPU-minutes.", "Of these, the runs added for the analysis of the band edges (methods run: r²SCAN+rVV10) used 11 vCPU-minutes.", "A calculation may also rest on runs that weren't added for it."]}}